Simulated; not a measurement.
{"material": "AlN with Lu on 33.3% of the cation sites, as a (0001) film at +2% biaxial strain", "series": ["AlN with 16 X on cation sites, in a cell of 48 formula units, as a film at +2% strain: the element X changes", "AlN with n Lu on cation sites, in a cell of 48 formula units, as a film at +2% strain: the number n changes", "AlN with 16 Lu on cation sites, in a cell of 48 formula units, as a film: the strain changes"], "method": "Plane-wave PAW DFT in our DFT code, with static nuclei, in a neutral periodic cell of 48 formula units, Al32Lu16N48. Structures were searched with the learned potential PET-MAD, which also proposed the steps, and relaxed on r²SCAN+rVV10's forces at the k-point (¼, ¼, ¼). Values in r²SCAN, PBEsol and LDA are each relaxed again in that functional, on its own lattice, and HSE06's are single points on the r²SCAN+rVV10 structures. Energies, gaps and charges are taken on four k-points that include Γ, after a search for lower electronic states, which also tries spin in the main method, and in the others if the gap is narrow. A gap is between the last filled and the first empty level there, a defect's included. The smooth cutoff is centred at 570 eV, or 510 eV in HSE06. The film is a bulk cell with no surfaces, whose plane is held at this strain from the same composition's stress-free wurtzite phase (positive is tensile). Its height is free. The cations are in one fixed quasi-random arrangement. Coordinations are Hoppe's effective ones, with their weighted bond lengths. The dopants' and vacancies' sites aren't searched again in the reversed state, so it can differ in energy. Uniform reversal is a climbing elastic band on which the columns of atoms along c are held in step. The atoms are otherwise free. A barrier is its top over the starting state. That top wasn't tested for a second unstable direction, so a lower way may lie beside it. The polarisation is half the charge that a reversal moves along c, by Berry phases. Those phases, and the images' and the reversed state's energies, are at (¼, ¼, ¼). The steepest slope is the field along c at which the band's own path would run downhill throughout. Nothing is relaxed in a field, so it only estimates the intrinsic coercive field. Real films switch by nuclei and moving walls, at lower fields. The free path holds no atoms, and its barrier depends on the cell's size. It was searched with PET-MAD, on which its way between the saddles rests. The other methods have only the saddle that is highest in the main one.", "known_errors": ["The checks against measurements give mean differences, for r²SCAN+rVV10 unless another method is named. Our marks were set beforehand. A value's is in brackets, and changes between compositions or stresses have to be within 50% of their size, with 80% going the right way.", "The polarisation, against the remanent one of AlScN, AlBN, AlYN, AlGdN, GaScN and ZnMgO films: 7% off on 15 values (mark 10%); the changes are 37% off; 6 of 6 go the right way. This met our marks.", "The steepest slope of a uniform reversal's energy against its polarisation, in stress-free cells, against alloy films' coercive fields: 4.0 times as large on 9 values (mark 50%). This missed our marks. In clamped AlScN it's 6 times. Films switch by nuclei and moving walls.", "That slope's relative changes, against those of coercive fields: the changes are 39% off; 12 of 14 go the right way. This met our marks.", "Barriers have no measured values. Other dopants weren't checked, nor the effects of vacancies.", "VASP's r²SCAN+rVV10 differs by 1% on 6 barriers (of 228 meV per formula unit on average).", "In undoped crystals, on 24 barriers (of 409 meV per formula unit on average), the differences from the RPA are 3% for r²SCAN+rVV10, 4% for r²SCAN, 8% for PBEsol, 4% for LDA and 2% for HSE06.", "The free path is searched twice, the second time harder, and the lower sound one is kept. ", "Our DFT code warns that the Berry phases' mesh is coarse, but 2×2×4 k-points changed 7 polarisations by 0.2% at most.", "Another quasi-random arrangement of the dopants changed 12 uniform barriers by 4% on average, and 19 meV per formula unit at most."], "starting_state": {"r²SCAN+rVV10": {"a_A": 3.378, "c_A": 4.993, "c_over_a": 1.478, "mean_u": 0.4031, "least_and_most_buckling_of_a_column_A": [0.22, 0.62], "volume_per_cation_site_A3": 24.66, "by_element": {"Al": {"coordination": 3.9, "bond_A": 1.931, "bader_charge_e": 2.48}, "Lu": {"coordination": 4.1, "bond_A": 2.188, "bader_charge_e": 1.94}, "N": {"coordination": 3.6, "bond_A": 1.979, "bader_charge_e": -2.3}}, "mean_stress_in_the_plane_GPa": 5.3}, "gap_eV": {"r²SCAN+rVV10": 3.32, "HSE06": 4.07}}, "uniform_reversal": {"by the layered hexagonal structure": {"motion": "Each buckled layer flattens, and buckles the other way.", "barrier_meV_per_formula_unit": {"r²SCAN+rVV10": 202.7, "r²SCAN": 211.6, "PBEsol": 167.8, "LDA": 166.5, "HSE06": 219.1}, "polarisation_uC_per_cm2": {"r²SCAN+rVV10": 96.6, "r²SCAN": 97.2, "PBEsol": 94.6, "LDA": 95.4}, "steepest_slope_as_a_field_there_and_back_MV_per_cm": {"r²SCAN+rVV10": [20.2, 20.3], "r²SCAN": [20.8, 20.8], "PBEsol": [17.3, 17.4], "LDA": [17.6, 17.6]}, "reversed_state's_energy_meV_per_formula_unit": {"r²SCAN+rVV10": 1.5, "r²SCAN": 1.6, "PBEsol": 1.5, "LDA": 1.6}, "r²SCAN+rVV10": {"anions'_mean_travel_against_the_cations_A": 0.968, "effective_charge_of_an_anion_over_that_travel_e": -3.07, "images": {"charge_switched_uC_per_cm2": [0.0, 6.6, 15.6, 28.4, 46.1, 69.4, 96.9, 123.2, 146.5, 164.9, 178.1, 186.9, 193.3], "energy_meV_per_formula_unit": [0.0, 8.8, 34.2, 73.9, 125.6, 178.2, 202.2, 180.3, 129.0, 75.5, 34.4, 9.8, 1.5], "largest_force_left_eV_per_A": 0.06}}, "top": {"r²SCAN+rVV10": {"a_A": 3.378, "c_A": 4.581, "c_over_a": 1.356, "mean_u": 0.5004, "least_and_most_buckling_of_a_column_A": [-0.02, 0.02], "volume_per_cation_site_A3": 22.63, "by_element": {"Al": {"coordination": 3.7, "bond_A": 1.905, "bader_charge_e": 2.5}, "Lu": {"coordination": 4.5, "bond_A": 2.159, "bader_charge_e": 1.91}, "N": {"coordination": 3.6, "bond_A": 1.961, "bader_charge_e": -2.3}}, "mean_stress_in_the_plane_GPa": -12.7}, "gap_eV": {"r²SCAN+rVV10": 1.77, "HSE06": 2.53}}}}, "lowest_free_path_found": {"search": "PET-MAD relaxed 10 paths, towards 1 reversed state. The one that was kept, by its r²SCAN+rVV10 top, began as the route by the layered hexagonal structure, taken by single columns. It has 17 high summits in PET-MAD, of which r²SCAN+rVV10 refined 1.", "barrier_meV_per_formula_unit": {"r²SCAN+rVV10": 47.7, "r²SCAN": 44.7, "PBEsol": 46.5, "LDA": 49.3, "HSE06": 41.4}, "r²SCAN+rVV10": {"barrier_eV_per_cell": 2.29, "barrier_over_the_lowest_uniform_one": 0.24, "columns_at_the_top": {"under a fifth of the way": 9, "on their way": 2, "over four fifths of the way": 13}}, "top": {"r²SCAN+rVV10": {"a_A": 3.378, "c_A": 5.037, "c_over_a": 1.491, "mean_u": 0.5173, "least_and_most_buckling_of_a_column_A": [-0.65, 0.62], "volume_per_cation_site_A3": 24.88, "by_element": {"Al": {"coordination": 3.9, "bond_A": 1.92, "bader_charge_e": 2.48}, "Lu": {"coordination": 4.2, "bond_A": 2.195, "bader_charge_e": 1.95}, "N": {"coordination": 3.5, "bond_A": 1.97, "bader_charge_e": -2.31}}, "mean_stress_in_the_plane_GPa": 4.2}, "gap_eV": {"r²SCAN+rVV10": 2.98, "HSE06": 3.67}}}, "changes": {"from": "AlN with Lu on 33.3% of the cation sites, as a (0001) film at 0% biaxial strain", "the barrier to uniform reversal by the layered hexagonal structure, in meV per formula unit": {"r²SCAN+rVV10": -114.7, "r²SCAN": -112.4, "PBEsol": -111.9, "LDA": -116.5, "HSE06": -113.0, "methods_agree_on_the_sign": "yes"}, "the barrier on the lowest free path found, in meV per formula unit": {"r²SCAN+rVV10": -1.5, "r²SCAN": -0.1, "PBEsol": -3.2, "LDA": -3.9, "HSE06": 1.8, "methods_agree_on_the_sign": "too close to tell"}, "the polarisation that reverses by the layered hexagonal structure, in μC/cm²": {"r²SCAN+rVV10": -12.6, "r²SCAN": -12.2, "PBEsol": -13.4, "LDA": -14.0, "methods_agree_on_the_sign": "yes"}}, "r²SCAN+rVV10_structure_at_the_top_by_the_layered_hexagonal_structure": {"cell_A": [[10.133, 0.0, 0.0], [0.0, 11.7, 0.0], [0.0, 0.0, 9.163]], "fractional_positions": {"Al": "0.9992 0.0220 0.9725; 0.1580 0.2498 0.9715; 0.9958 0.1607 0.2432; 0.9925 0.0082 0.4790; 0.1547 0.2492 0.4792; 0.9907 0.1707 0.7086; 0.1534 0.4140 0.7164; 0.9951 0.6790 0.2282; 0.1563 0.9291 0.2313; 0.9886 0.5009 0.4809; 0.9901 0.6696 0.7172; 0.1567 0.9253 0.7201; 0.3288 0.1669 0.2303; 0.5039 0.4054 0.2366; 0.5074 0.2450 0.4746; 0.3366 0.4921 0.9743; 0.5063 0.7356 0.9640; 0.5085 0.9182 0.2347; 0.5131 0.7491 0.4867; 0.5114 0.9102 0.7176; 0.8364 0.2491 0.9692; 0.6710 0.1589 0.2440; 0.6738 0.9966 0.4804; 0.8303 0.2470 0.4817; 0.6752 0.1612 0.7119; 0.8345 0.4133 0.7148; 0.6651 0.4971 0.9728; 0.8395 0.9255 0.2387; 0.6746 0.4984 0.4799; 0.8308 0.7551 0.4820; 0.6782 0.6671 0.7164; 0.8398 0.9231 0.7127", "Lu": "0.1595 0.4090 0.2268; 0.9960 0.4966 0.9637; 0.1636 0.7617 0.9745; 0.1554 0.7558 0.4748; 0.3380 0.9957 0.9794; 0.5059 0.2502 0.9877; 0.3408 0.0011 0.4744; 0.3254 0.1697 0.7252; 0.5124 0.4146 0.7238; 0.3378 0.6670 0.2235; 0.3341 0.4884 0.4764; 0.3336 0.6685 0.7259; 0.6706 0.9997 0.9740; 0.8308 0.4078 0.2311; 0.8265 0.7617 0.9682; 0.6724 0.6662 0.2323", "N": "0.9959 0.0054 0.2362; 0.1599 0.2278 0.2367; 0.9930 0.1680 0.4808; 0.1406 0.4100 0.4757; 0.9985 0.0097 0.7158; 0.1412 0.2575 0.7155; 0.9971 0.1791 0.9716; 0.1796 0.4073 0.9713; 0.9940 0.5237 0.2289; 0.1518 0.7654 0.2260; 0.9779 0.6596 0.4886; 0.1496 0.9344 0.4715; 0.9953 0.5011 0.7178; 0.1466 0.7638 0.7227; 0.9950 0.6699 0.9593; 0.1473 0.9391 0.9803; 0.3401 0.0005 0.2291; 0.5026 0.2405 0.2377; 0.3313 0.1871 0.4744; 0.5231 0.4040 0.4775; 0.3354 0.9812 0.7241; 0.5185 0.2354 0.7230; 0.3153 0.1751 0.9804; 0.5029 0.4284 0.9780; 0.3473 0.4829 0.2281; 0.5050 0.7657 0.2337; 0.3482 0.6731 0.4774; 0.5232 0.9078 0.4854; 0.3165 0.4857 0.7235; 0.5224 0.7500 0.7173; 0.3453 0.6543 0.9738; 0.5060 0.8888 0.9677; 0.6696 0.9979 0.2378; 0.8333 0.2285 0.2413; 0.6678 0.1596 0.4758; 0.8331 0.4118 0.4807; 0.6732 0.9995 0.7170; 0.8296 0.2498 0.7095; 0.6871 0.1727 0.9799; 0.8141 0.4053 0.9661; 0.6521 0.4882 0.2366; 0.8474 0.7686 0.2352; 0.6733 0.6643 0.4800; 0.8368 0.9196 0.4818; 0.6901 0.5099 0.7151; 0.8319 0.7593 0.7160; 0.6582 0.6522 0.9690; 0.8557 0.9358 0.9707"}}, "run_times": ["one route's r²SCAN+rVV10 relaxations and elastic bands in our DFT code, with starts and steps from PET-MAD (96 atoms): 996 s on 8 vCPUs (Intel Xeon).", "a search for paths with PET-MAD, and its r²SCAN+rVV10 saddles in our DFT code, 2 runs (96 atoms): 2,028 to 4,032 s each on 16 vCPUs (AMD EPYC).", "r²SCAN+rVV10 single points in our DFT code, with a search for lower electronic states and Bader charges (96 atoms): 614 s on 8 vCPUs (Intel Xeon).", "the phases, bands and saddle relaxed again in r²SCAN, in our DFT code, with steps from PET-MAD (96 atoms): 684 s on 8 vCPUs (AMD EPYC).", "r²SCAN single points in our DFT code, with a search for lower electronic states (96 atoms): 91 s on 8 vCPUs (AMD EPYC).", "the phases, bands and saddle relaxed again in PBEsol, in our DFT code, with steps from PET-MAD (96 atoms): 411 s on 8 vCPUs (AMD EPYC).", "PBEsol single points in our DFT code, with a search for lower electronic states (96 atoms): 123 s on 8 vCPUs (Intel Xeon).", "the phases, bands and saddle relaxed again in LDA, in our DFT code, with steps from PET-MAD (96 atoms): 415 s on 8 vCPUs (AMD EPYC).", "LDA single points in our DFT code, with a search for lower electronic states (96 atoms): 118 s on 8 vCPUs (Intel Xeon).", "HSE06 single points in our DFT code, with a search for lower electronic states (96 atoms): 33 s on one H100.", "r²SCAN+rVV10 single points in our DFT code, with a search for lower electronic states and Berry phases (96 atoms): 279 s on 8 vCPUs (Intel Xeon).", "r²SCAN single points in our DFT code, with a search for lower electronic states and Berry phases (96 atoms): 169 s on 8 vCPUs (AMD EPYC).", "PBEsol single points in our DFT code, with a search for lower electronic states and Berry phases (96 atoms): 137 s on 8 vCPUs (AMD EPYC).", "LDA single points in our DFT code, with a search for lower electronic states and Berry phases (96 atoms): 163 s on 8 vCPUs (Intel Xeon)."]}